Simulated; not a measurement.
{"formula": "Li2TlHgF8", "space_group": "I-4m2", "property": "magnetic ordering temperature, exchange couplings and magnons", "method": {"name": "r²SCAN fit to collinear orders' energies, with a classical Monte Carlo", "program": "The DFT code and UppASD 6.0.2", "known_error": "Our tests had too few crystals with such spins to give its error."}, "notes": ["These values belong to the calculated collinear order, which may well not be the real one, and another order would have others.", "The couplings are from the energies of collinear orders, with the relaxed crystal held. 6 runs were made, in cells of up to 24 atoms. The k-meshes have 54 to 63 points.", "They are fitted to E = −Σ J e·e over pairs of unit vectors, so a positive J favours parallel spins. There are 3 couplings, out to 7.0 Å, which take in those of longer bonds. They have as many terms as there are energies, so nothing tests the fit.", "The model leaves out anisotropy, which can hold a collinear order against a small gain.", "The Curie–Weiss temperature is much rougher than an ordering temperature, and can have the wrong sign where couplings compete.", "A coupling's neighbours are the number of such pairs that an atom of its first site has, on average.", "With the same couplings, quantum spins S would have mean-field and Curie–Weiss temperatures (S + 1)/S times as large as these classical ones.", "The values leave out spin–orbit coupling.", "The remaining notes are on the crystal's structure and ground state.", "r²SCAN can choose the wrong magnetic order, or give one to a crystal that really has none."], "caution": "Some of these results are doubtful; see the notes after them.", "structure": {"cell": {"a": 6.756, "c": 6.965}, "sites": [["Li", "2a", 0, 0, 0], ["Li", "2c", 0, 0.5, 0.25], ["Tl", "2b", 0, 0, 0.5], ["Hg", "2d", 0, 0.5, 0.75], ["F", "8i", 0.1913, 0, 0.2002], ["F", "8i", 0.308, 0, 0.564]], "relaxed_in": "r²SCAN", "starting_structure": "a calculated one from the Alexandria database"}, "values": {"neel_temperature_K": null, "mean_field_temperature_K": null, "curie_weiss_temperature_K": -86, "model_keeps_the_order": false, "magnon_bandwidth_meV": null, "mean_spins_with_what_they_induce_μB": {"Hg": 1.0}, "chief_couplings": [{"pair": "Hg–Hg", "distance_Å": 5.91, "neighbours": 8, "spins": "half opposed", "J_meV": 0.05}, {"pair": "Hg–Hg", "distance_Å": 6.76, "neighbours": 4, "spins": "opposed", "J_meV": -5.52}, {"pair": "Hg–Hg", "distance_Å": 6.97, "neighbours": 2, "spins": "parallel", "J_meV": -0.2}]}, "ground_state": {"method": "r²SCAN", "program": "dft", "energy_above_hull_meV_per_atom": 46, "magnetic_order": "antiferromagnetic"}, "notes_on_the_results": {"notes": ["No d or f shell in it has a moment of over 0.25 μB, so the model takes the atoms with the largest moments for its spins. Such moments needn't act as rigid spins, so its temperatures may be far off.", "All of one atom's couplings add up to: Hg +21.7 meV. In such a sum each counts as positive where it favours this order. In the model, parallel spins lie 22 meV per spin above this order, with the structure held.", "Cooled in UppASD, the model ends in a spiral or canted state, 0.39 meV per spin below this order. That gain is 3.5% of the cooled state's energy. In that state the Hg–Hg pairs at 5.91 Å that are opposed in this order have a mean cosine of 0.00, and the Hg–Hg pairs at 6.97 Å that are parallel in this order have a mean cosine of −1.00.", "In a classical Monte Carlo (UppASD) the cooled state orders at 48 K, against 87 K in mean field. Since that state isn't the collinear order that was calculated, neither of its temperatures is given as a value.", "The remaining notes are on the crystal's structure and ground state.", "At its size, the gap in r²SCAN is typically 20 to 40% too narrow, by our tests, and can be under half the real one."]}, "run_times": {"this_property": ["r²SCAN single point, 4 runs (24 atoms, spin-polarised): from 6 s (63 k-points) to 16 s (60 k-points) on 16 vCPUs, summing to 45 s.", "r²SCAN single point, 2 runs (24 atoms, 54 k-points, spin-polarised): 12 to 13 s each on 4 vCPUs (AMD EPYC).", "UppASD, classical Heisenberg Monte Carlo temperature scan with the model's ground state (2 spins and 14 couplings per cell, supercells of some thousands of spins): 27 s on 16 vCPUs (Intel Xeon).", "Together these used 21 vCPU-minutes."]}}